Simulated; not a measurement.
{"formula": "La2NiTiO6", "space_group": "P2_1/c", "property": "electric field gradients and quadrupole couplings", "method": {"name": "r²SCAN+U (U = 2.4 eV on Ni and 1.4 eV on Ti)", "program": "our DFT code", "known_error": "In our tests on 74 crystals, none a known magnet or with a U, 83 quadrupole couplings lay typically 10% from the measured ones, but small ones can be far off, and in four salts with nearly degenerate d orbitals Fe's Mössbauer splittings were mostly 1.6 to 3 times too large."}, "notes": ["The gradients are for atoms at rest. Vzz is the tensor's principal value of largest size. A coupling is the size of eQVzz/h, for the isotope's tabulated quadrupole moment Q (Stone, IAEA, INDC(NDS)-0833, 2021). A site's number counts its element's sites in the structure's order.", "The gradient at Ni is less sure than the known error says. In our repeats of gradients over 0.3 × 10²¹ V/m² that passed our other checks, our DFT code's and VASP's sizes differed by over a quarter at 17 of 48 sites of Ni and 12 of 44 of Ir, against 4% of all others.", "The gradients are those of the magnetic state, whose order, uneven filling of the orbitals or slight distortion can give a site a gradient or an asymmetry that the structure's symmetry forbids. Where it makes a site's atoms differ, the largest is given. An NQR line leaves out the hyperfine field of that order, which would split it.", "The remaining notes are on the crystal's structure and ground state.", "In our tests on oxides of divalent Mn or Ni, the gap in r²SCAN with a U was mostly too narrow, by up to 1.8 eV.", "r²SCAN+U can choose the wrong magnetic order, or give one to a crystal that really has none."], "caution": "Some of these results are doubtful; see the notes after them.", "values": {"sites": {"La": {"Vzz_1e21_V_per_m2": -11.0, "asymmetry": 0.4, "Vzz_axis": "at 44° to its shortest bond (to O)", "isotope": "139La", "quadrupole_coupling_size_MHz": 55.0, "highest_NQR_line_MHz": 11.6}, "Ni": {"Vzz_1e21_V_per_m2": 0.141, "asymmetry": 0.39, "isotope": "61Ni", "quadrupole_coupling_size_MHz": 0.551, "highest_NQR_line_MHz": 0.282}, "Ti": {"Vzz_1e21_V_per_m2": -0.48, "asymmetry": 0.82, "isotope": "49Ti", "quadrupole_coupling_size_MHz": 2.86, "highest_NQR_line_MHz": 0.569}, "O1": {"Vzz_1e21_V_per_m2": 2.22, "asymmetry": 0.91, "isotope": "17O", "quadrupole_coupling_size_MHz": 1.37, "highest_NQR_line_MHz": 0.369}, "O2": {"Vzz_1e21_V_per_m2": 2.35, "asymmetry": 0.86, "isotope": "17O", "quadrupole_coupling_size_MHz": 1.45, "highest_NQR_line_MHz": 0.393}, "O3": {"Vzz_1e21_V_per_m2": 2.43, "asymmetry": 0.53, "isotope": "17O", "quadrupole_coupling_size_MHz": 1.5, "highest_NQR_line_MHz": 0.43}}}, "structure": {"cell": {"a": 5.552, "b": 5.587, "c": 9.622, "beta": 125.28}, "sites": [["La", "4e", 0.2422, 0.0351, 0.7492], ["Ni", "2a", 0, 0, 0], ["Ti", "2d", 0.5, 0, 0.5], ["O", "4e", 0.181, 0.2068, 0.4596], ["O", "4e", 0.2521, 0.72, 0.4578], ["O", "4e", 0.3349, 0.0174, 0.2571]], "relaxed_in": "r²SCAN+U (U = 2.4 eV on Ni and 1.4 eV on Ti)", "starting_structure": "a calculated one from the Open Quantum Materials Database"}, "ground_state": {"method": "r²SCAN+U", "program": "our DFT code", "energy_above_hull_meV_per_atom": 0, "magnetic_order": "antiferromagnetic"}, "notes_on_the_results": {"notes": ["Where the asymmetry is near 1, Vzz's sign and axis say little."]}, "run_times": {"this_property": ["Our DFT code, r²SCAN+U single point with electric field gradients (40 atoms, 80 k-points, spin-polarised): 38 s on 16 vCPUs (AMD EPYC)."]}}